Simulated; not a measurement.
{"formula": "SrLa2YS4", "space_group": "P2/m", "property": "electric field gradients and quadrupole couplings", "method": {"name": "r²SCAN", "program": "dft", "known_error": "In our tests on 74 crystals, 83 quadrupole couplings of various elements lay typically 10% from the measured ones, and within 25% four times in five, though small ones can be far off."}, "notes": ["The gradients are for atoms at rest. Vzz is the tensor's principal value of largest size. A coupling is the size of eQVzz/h, for the isotope's tabulated quadrupole moment Q (Stone, IAEA, INDC(NDS)-0833, 2021). A site's number counts its element's sites in the structure's order."], "caution": "Some of these results are doubtful; see the notes after them.", "values": {"sites": {"Sr": {"Vzz_1e21_V_per_m2": -0.98, "asymmetry": 0.29, "isotope": "87Sr", "quadrupole_coupling_size_MHz": 7.26, "highest_NQR_line_MHz": 1.2}, "La1": {"Vzz_1e21_V_per_m2": -1.12, "asymmetry": 0.82, "Vzz_axis": "at 44° to its shortest bond (to S)", "isotope": "139La", "quadrupole_coupling_size_MHz": 5.58, "highest_NQR_line_MHz": 1.11}, "La2": {"Vzz_1e21_V_per_m2": -2.25, "asymmetry": 0.72, "Vzz_axis": "at 45° to its shortest bond (to S)", "isotope": "139La", "quadrupole_coupling_size_MHz": 11.2, "highest_NQR_line_MHz": 2.27}, "Y": {"Vzz_1e21_V_per_m2": 0.53, "asymmetry": 0.56}, "S1": {"Vzz_1e21_V_per_m2": -1.91, "asymmetry": 0.14, "isotope": "33S", "quadrupole_coupling_size_MHz": 3.2, "highest_NQR_line_MHz": 1.6}, "S2": {"Vzz_1e21_V_per_m2": 1.85, "asymmetry": 0.12, "isotope": "33S", "quadrupole_coupling_size_MHz": 3.1, "highest_NQR_line_MHz": 1.56}}}, "structure": {"cell": {"a": 7.127, "b": 4.093, "c": 7.158, "beta": 109.08}, "sites": [["Sr", "1a", 0, 0, 0], ["La", "1f", 0, 0.5, 0.5], ["La", "1g", 0.5, 0, 0.5], ["Y", "1e", 0.5, 0.5, 0], ["S", "2m", 0.2645, 0, 0.7649], ["S", "2n", 0.2582, 0.5, 0.2426]], "relaxed_in": "r²SCAN", "starting_structure": "a calculated one from the Alexandria database"}, "ground_state": {"method": "r²SCAN", "program": "dft", "energy_above_hull_meV_per_atom": 48, "magnetic_order": "none"}, "notes_on_the_results": {"notes": ["At La1, a coarser mesh of k-points changes the gradient by 5%.", "At Sr, Y, S1 and S2, a coarser mesh of k-points may change the gradient by up to a quarter, or by 0.04 × 10²¹ V/m² where it is small.", "Where the asymmetry is near 1, Vzz's sign and axis say little."]}, "run_times": {"this_property": ["r²SCAN single point with electric field gradients, 2 runs (8 atoms): 15 s (960 k-points) and 25 s (1,920 k-points) on 16 vCPUs (AMD EPYC)."]}}